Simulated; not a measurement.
{"formula": "ZrSn2Cl8", "space_group": "C2/m", "property": "orbital make-up of the electronic states", "method": {"name": "r²SCAN+rVV10, with Löwdin's projections of the states", "program": "our DFT code", "known_error": "In our tests on 61 crystals, our DFT code and VASP agreed within 0.05 eV on a centre and 1 point on a share nine times in ten, but another choice of orbitals often changes a share by 10 to 60% of itself, and typically moves a centre by 0.1 eV, or by 0.3 for an early metal's d and 0.7 for a metal's p."}, "notes": ["Our DFT code projects the states on free atoms' orbitals, made orthogonal by Löwdin's method, and our own script averages over energy, so counts and shares are approximate.", "A shell's centre is the mean energy of the middle 80% of its filled states, over all its element's atoms, and its marks are the means around their 10% and 90% points. Its count includes its share of the bonds, so a formally empty shell has one too.", "Energies are from the valence-band top, and states are counted down to −17 eV. A shell may have gaps between its marks, so its centre is a mean and needn't be a level. Weight in a distant band can pull a mark far out, and the centre too.", "The shares of the highest filled and the lowest empty state are means over any states that are degenerate with them. Those within 0.3 eV can differ, since a flatter band nearby can outweigh that state.", "The rest of the states lies in shells that aren't named, such as most elements' outer s, or in no orbital, as between the atoms. Most metals' empty p shells aren't projected on, so their neighbours' counts and shares take in part of that weight.", "These states are calculated without spin–orbit coupling, which would split Sn 5p.", "The remaining notes are on the crystal's structure and ground state.", "The gap of a halide in r²SCAN+rVV10 is typically 25 to 35% too narrow, by our tests."], "values": {"filled_shells": {"Zr 4d": {"electrons_per_atom": 2.4, "centre_eV": null, "lower_mark_eV": null, "upper_mark_eV": -1.5}, "Sn 5s": {"electrons_per_atom": 1.9, "centre_eV": -4.3, "lower_mark_eV": -7.2, "upper_mark_eV": -0.2}, "Sn 5p": {"electrons_per_atom": 1.3, "centre_eV": null, "lower_mark_eV": null, "upper_mark_eV": -1.6}, "Cl 3p": {"electrons_per_atom": 5.4, "centre_eV": -2.27, "lower_mark_eV": -4.0, "upper_mark_eV": -0.9}}, "shares_within_0.3_eV_of_the_valence_band_top_percent": {"Cl 3p": 61, "Sn 5s": 31, "Sn 5p": 4, "Zr 4d": 2, "the rest": 2}, "shares_within_0.3_eV_of_the_conduction_band_bottom_percent": {"Zr 4d": 71, "Sn 5p": 16, "Cl 3p": 9, "the rest": 4}, "shares_of_the_highest_filled_state_percent": {"Cl 3p": 63, "Sn 5s": 34, "Sn 5p": 2, "the rest": 2}, "shares_of_the_lowest_empty_state_percent": {"Zr 4d": 71, "Sn 5p": 22, "Cl 3p": 3, "the rest": 4}}, "structure": {"cell": {"a": 11.725, "b": 8.885, "c": 6.185, "beta": 109.41}, "sites": [["Zr", "2a", 0, 0, 0], ["Sn", "4i", 0.3441, 0, 0.5725], ["Cl", "4i", 0.1208, 0, 0.7522], ["Cl", "4i", 0.4166, 0, 0.211], ["Cl", "8j", 0.1403, 0.1937, 0.243]], "relaxed_in": "r²SCAN+rVV10", "starting_structure": "a calculated one from the Alexandria database"}, "ground_state": {"method": "r²SCAN+rVV10", "program": "our DFT code", "energy_above_hull_meV_per_atom": 34, "magnetic_order": "none"}, "notes_on_the_results": {"notes": ["Part of Zr 4d lies far down, among the s bands, which pull its lower mark down to −12.6 eV, and can pull its centre too, which comes out at −3.88 eV, so neither is given as a value.", "Part of Sn 5p lies far down, among the s bands, which pull its lower mark down to −14.7 eV, and can pull its centre too, which comes out at −4.96 eV, so neither is given as a value."]}, "run_times": {"this_property": ["Our DFT code, r²SCAN+rVV10 single point with density of states (11 atoms, 80 k-points, 640-point k-mesh for the density of states): 43 s on 16 vCPUs (Intel Xeon)."]}}